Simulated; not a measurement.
{"film": "hydrogenated amorphous silicon carbonitride (SiCN:H) with 39% H", "guest": "Os", "method": "Plane-wave PAW DFT in our DFT code, at Γ, in fixed periodic cells with one added atom of the guest. Many starts were proposed by a learned potential, and r²SCAN found every structure here, with a cutoff of 330 eV, coarse grids and a held total spin. Energies are single points at those structures, with a free spin and the program's search for lower electronic states, in r²SCAN, r²SCAN+rVV10 and PBEsol at 570 eV, and in HSE06 and DD-PBE0 at 510 eV. (The cutoffs are smooth, and the program's warnings quote their upper ends, 10% higher.) Another method may prefer another site, spin or path than r²SCAN's. DD-PBE0 is PBE0 with 1/ε∞ of exact exchange, here 0.3. A full shell with a wide gap was tested for a magnetic state only in r²SCAN. There is no spin–orbit coupling, and no thermal or zero-point term. A cell's highest filled and lowest empty Kohn–Sham levels are given where they lie at the guest, shifted for its images, which can put them outside the gap.", "cells": "The film is modelled by 5 periodic cells, with no surface, which were chosen from 12 for a low energy and a wide gap. Each was built from chosen groups, with no dangling bond, by Wooten, Winer and Weaire's bond switching on our own rough springs, at a chosen 1.9 g/cm³, so its chemistry is assumed, and a deposited film has more defects. The learned potential PET-MAD-S 1.6 then relaxed each, with or without a brief anneal, and kept whichever of 50 or more local disturbances lowered it, and r²SCAN+rVV10 relaxed it to zero stress. This record uses 4 of them.", "check_against_measurements": "We found no measured energy of solution or charge level to check these against. Ten ions' bonds in silica, two silicate glasses and As₂Se₃ were a mean of 3.7% from those in X-ray absorption, and mostly too long, which missed our mark of 3%. The measured ions have compensating charges nearby, which these lack, and six are in a glass of another composition.", "known_errors": "Cells scatter by a median 0.14 eV, and in 10 trials another seed's first search moved the stablest energy by a mean of 0.15 eV (each about 6% of a typical one), and at worst by 0.65 eV. In cells four times as large, 9 energies at charge +1 moved by a mean of 0.02 eV (about 1%), 16 at +2 by 0.10 eV (2%), and 10 at higher charges by 0.25 eV (5%), and at worst by 0.53 eV. About a tenth of charged sites have a potential that is centred away from the guest, and can be further off. VASP's r²SCAN, at the same structures, differed from 21 energies of solution by a mean of 0.04 eV (1.5%). A search twice as hard found a site over 0.1 eV lower for 16 of 81 charges, and ended that much higher for 3. Real films have rarer and deeper sites, and other defects, than a few small cells do, and their density may differ.", "film_alone": {"atoms_in_a_cell": {"Si": 36, "N": 22, "C": 28, "H": 54}, "density_g_per_cm3": 1.89, "r²SCAN_permittivity_at_Γ_as_a_median_of_three_cells": {"static": 4.92, "optical": 3.31}, "gap_at_Γ_eV": {"r²SCAN": 4.04, "r²SCAN+rVV10": 3.95, "PBEsol": 3.52, "HSE06": 4.76, "DD-PBE0": 5.89}}, "definitions": "An energy of solution is that of moving one atom from its own crystal (hcp Os, relaxed in each semilocal method on a dense mesh), or from the vacuum, to the lowest site found in a cell. Any electrons go to or from the middle of that method's gap. A real contact sets another Fermi level, and each eV higher adds the charge × 1 eV, so a negative energy needn't mean that the metal dissolves. A charge is the whole cell's, and needn't be the guest's oxidation state. Its images are corrected by Kumagai and Oba's scheme. Charges from −1 to +3 were tried. A learned potential relaxed over 100 starts in a cell, in its voids and its bonds, and at each charge r²SCAN relaxed the lowest few and some others. In cell 2 r²SCAN also started from low sites found there for Cu. The guest replaces no atom, so a slow reaction with the film could end lower. A charge has values only if r²SCAN leaves no loose electron, hole or spin in the film in at least half of the cells, though the film's own bonds may take up or give a pair of electrons. A level under 0 or over the gap lies in a band. Two of the film's atoms count as bonded up to 0.33 Å over their covalent radii's sum, unless both are Si, Ge, B or P and they share two or more N, O or C neighbours. A bond is listed as broken or made only if their distance also changes by over 0.5 Å, and a metal's contacts with metals, Si or Ge aren't listed.", "stablest_charge_at_mid-gap": {"r²SCAN": "0", "r²SCAN+rVV10": "0", "PBEsol": "0", "HSE06": "0", "DD-PBE0": "0"}, "its_mean_energy_of_solution_eV": {"from_its_crystal": {"r²SCAN": 2.6, "r²SCAN+rVV10": 2.66, "PBEsol": 2.52}, "from_the_free_atom": {"r²SCAN": -5.49, "r²SCAN+rVV10": -5.91, "PBEsol": -6.94, "HSE06": -4.93, "DD-PBE0": -4.75}}, "references'_moments_μB": {"the_free_atom": 4.0}, "mean_charge_levels_over_the_valence_edge_eV": {"r²SCAN": {"+3/+2": -1.19, "+2/+1": 0.5, "+1/0": 0.53, "0/−1": 2.8}, "r²SCAN+rVV10": {"+3/+2": -1.19, "+2/+1": 0.52, "+1/0": 0.53, "0/−1": 2.78}, "PBEsol": {"+3/+2": -1.26, "+2/0": 0.46, "0/−1": 2.64}, "HSE06": {"+3/+2": -0.91, "+2/0": 1.14, "0/−1": 3.38}, "DD-PBE0": {"+3/+2": -0.43, "+2/0": 1.76, "0/−1": 3.99}}, "methods_agree_on": {"the_stablest_charge": true, "the_sign_from_its_crystal": true, "the_sign_from_the_free_atom": true}, "by_charge": {"−1": {"mean_from_its_crystal_eV": {"r²SCAN": 3.38, "r²SCAN+rVV10": 3.46, "PBEsol": 3.41}, "mean_from_the_free_atom_eV": {"r²SCAN": -4.71, "r²SCAN+rVV10": -5.1, "PBEsol": -6.06, "HSE06": -3.92, "DD-PBE0": -3.71}, "r²SCAN_lowest_sites": {"cell 1": {"from_its_crystal_eV": 3.55, "the_same_in_VASP_6.6.1_eV": 3.53, "charge_correction_in_that_eV": 0.36, "film's_bonds_changed": {"broken": {"Si–C": 1, "Si–H": 1}}, "neighbours_Å": "H 1.64, H 1.78, Si 2.33, Si 2.34, C 2.36, N 2.63", "guest's_Bader_charge_e": -0.99, "cell's_moment_μB": 1.0, "guest's_Hirshfeld_moment_μB": 0.63, "highest_filled_level": {"over_the_film's_valence_edge_eV": 2.72, "share_on_the_guest": 0.41}, "lowest_empty_level": {"over_the_film's_valence_edge_eV": 4.02, "share_on_the_guest": 0.42}, "atoms_within_3.6_Å_of_the_guest_xyz": "H 0.44 -1.16 1.08; H 0.01 1.52 -0.92; Si -0.76 -2.16 -0.46; Si -1.04 0.70 1.98; Si -1.60 1.70 -0.33; C -2.28 -0.02 -0.61; N 2.26 -0.43 -1.28; H 2.29 -0.68 1.26; H 2.07 0.36 -1.89; N -1.70 2.21 1.31; H 2.48 1.77 0.90; Si 1.60 -1.82 -2.09; N 0.49 -0.97 -3.11; C 0.81 -3.08 -0.97; H -0.33 0.97 3.26; N -1.53 -2.94 0.86; C -2.55 -0.43 2.36"}, "cell 2": {"from_its_crystal_eV": 3.47, "charge_correction_in_that_eV": 0.36, "film's_bonds_changed": {"broken": {"Si–N": 1, "Si–H": 1}}, "neighbours_Å": "H 1.69, N 2.00, Si 2.28, Si 2.29, N 2.49", "guest's_Bader_charge_e": -0.62, "cell's_moment_μB": 1.0, "guest's_Hirshfeld_moment_μB": 0.67, "highest_filled_level": {"over_the_film's_valence_edge_eV": 2.43, "share_on_the_guest": 0.48}, "lowest_empty_level": {"over_the_film's_valence_edge_eV": 3.97, "share_on_the_guest": 0.49}, "atoms_within_3.6_Å_of_the_guest_xyz": "H 0.33 -1.54 -0.63; N 0.46 1.62 1.07; Si -1.33 1.42 -1.19; Si -1.64 -0.93 1.31; N 1.76 1.18 -1.30; H 0.18 1.79 2.02; Si 1.87 2.07 0.27; H 2.59 -1.22 -0.13; H 1.54 -0.74 2.31; H 2.61 0.65 -1.49; H -1.13 -0.33 -2.92; C -1.98 0.18 -2.48; H -2.55 -0.56 -1.91; C -2.31 -2.57 0.53; H 0.02 0.77 3.42; H -2.56 -2.35 -0.51; N -2.69 2.24 -0.36; N -3.12 0.08 1.69; H -1.43 -3.23 0.50"}, "cell 3": {"from_its_crystal_eV": 3.59, "charge_correction_in_that_eV": 0.38, "film's_bonds_changed": {"broken": {"Si–H": 3, "C–H": 1}, "made": {"Si–N": 1}}, "neighbours_Å": "H 1.61, H 1.63, H 1.65, H 1.65, C 2.20, Si 2.31, Si 2.40", "guest's_Bader_charge_e": -0.19, "cell's_moment_μB": 1.0, "guest's_Hirshfeld_moment_μB": 0.48, "highest_filled_level": {"over_the_film's_valence_edge_eV": 3.13, "share_on_the_guest": 0.31}, "lowest_empty_level": {"over_the_film's_valence_edge_eV": 4.14, "share_on_the_guest": 0.33}, "atoms_within_3.6_Å_of_the_guest_xyz": "H 0.22 -0.66 1.46; H 1.59 0.11 0.32; H 0.78 -1.43 -0.21; H 0.87 0.35 -1.36; C -1.57 0.40 -1.49; Si 0.30 1.86 1.34; Si -1.89 0.23 1.46; H 1.47 1.86 -0.97; H -2.39 -0.32 -1.44; H -2.02 1.39 -1.39; H -0.63 -2.77 -0.02; H -2.09 -2.18 -0.76; H 1.99 0.41 2.43; Si -0.73 0.23 -3.10; C -1.38 1.92 2.30; C -1.31 -2.93 -0.86; N 0.30 -1.23 -3.10; H 1.49 -2.17 2.13; H 2.97 -1.45 -0.80; C 1.96 1.50 2.41; N 1.67 2.69 -1.54"}, "cell 4": {"from_its_crystal_eV": 2.92, "charge_correction_in_that_eV": 0.36, "film's_bonds_changed": {"broken": {"Si–C": 2, "Si–H": 1, "N–H": 1}, "made": {"Si–H": 1}}, "neighbours_Å": "H 1.63, C 2.03, Si 2.27, N 2.30, Si 2.43, C 2.48", "guest's_Bader_charge_e": -0.1, "cell's_moment_μB": 1.0, "guest's_Hirshfeld_moment_μB": 0.74, "highest_filled_level": {"over_the_film's_valence_edge_eV": 1.48, "share_on_the_guest": 0.49}, "lowest_empty_level": {"over_the_film's_valence_edge_eV": 2.58, "share_on_the_guest": 0.54}, "atoms_within_3.6_Å_of_the_guest_xyz": "H -0.85 -1.25 -0.61; C 0.66 -1.20 1.50; Si 1.76 -0.12 -1.43; N 1.15 1.55 1.26; Si -1.84 1.56 -0.27; C 0.46 0.76 -2.31; H -0.05 -1.85 2.02; Si 1.49 0.26 2.36; H -2.17 1.91 1.16; Si 2.26 2.28 0.16; C 3.10 0.81 -0.53; Si 2.02 -2.45 0.94; Si 0.38 2.57 -2.08; H -0.25 -3.01 -1.73; C -1.10 3.19 -1.08; H 1.35 -3.29 -0.08"}}}, "0": {"mean_from_its_crystal_eV": {"r²SCAN": 2.6, "r²SCAN+rVV10": 2.66, "PBEsol": 2.52}, "mean_from_the_free_atom_eV": {"r²SCAN": -5.49, "r²SCAN+rVV10": -5.91, "PBEsol": -6.94, "HSE06": -4.93, "DD-PBE0": -4.75}, "r²SCAN_lowest_sites": {"cell 1": {"from_its_crystal_eV": 2.73, "the_same_in_VASP_6.6.1_eV": 2.73, "film's_bonds_changed": {"broken": {"Si–C": 1, "Si–H": 1}}, "neighbours_Å": "H 1.62, H 1.81, C 2.20, Si 2.32, Si 2.40, N 2.48", "guest's_Bader_charge_e": -0.65, "cell's_moment_μB": 0, "highest_filled_level": {"over_the_film's_valence_edge_eV": 0.63, "share_on_the_guest": 0.5}, "lowest_empty_level": {"over_the_film's_valence_edge_eV": 3.07, "share_on_the_guest": 0.36}, "atoms_within_3.6_Å_of_the_guest_xyz": "H 0.45 -1.10 1.10; H 0.01 1.64 -0.77; C -2.18 0.18 -0.24; Si -0.62 -2.23 -0.10; Si -0.77 0.70 2.16; Si -1.52 1.88 -0.05; N 2.32 -0.31 -0.80; H 2.23 0.43 -1.50; N 0.56 -0.82 -2.57; Si 1.73 -1.75 -1.64; N -1.30 2.29 1.60; H 2.52 -0.33 1.89; C 0.96 -3.07 -0.60; H 0.16 0.82 3.32; H 2.52 1.96 1.25; N -1.35 -2.88 1.30; C -2.34 -0.30 2.70; Si -0.86 -1.74 -3.03"}, "cell 2": {"from_its_crystal_eV": 2.99, "film's_bonds_changed": {"broken": {"Si–N": 1, "Si–H": 1}}, "neighbours_Å": "H 1.65, N 1.86, Si 2.29, Si 2.32, N 2.51", "guest's_Bader_charge_e": -0.43, "cell's_moment_μB": 0, "highest_filled_level": {"over_the_film's_valence_edge_eV": 0.7, "share_on_the_guest": 0.62}, "lowest_empty_level": {"over_the_film's_valence_edge_eV": 2.55, "share_on_the_guest": 0.45}, "atoms_within_3.6_Å_of_the_guest_xyz": "H 0.49 -1.48 -0.54; N 0.75 1.23 1.18; Si -1.27 1.51 -1.16; Si -1.58 -0.96 1.41; N 1.85 1.12 -1.27; H 0.61 1.21 2.19; Si 2.05 1.95 0.32; C -1.83 0.14 -2.34; H 2.72 -1.26 -0.02; H -0.99 -0.37 -2.83; H 2.64 0.51 -1.48; H -2.44 -0.59 -1.80; H 1.72 -0.95 2.45; C -2.21 -2.59 0.60; N -2.60 2.26 -0.28; H -2.49 -2.38 -0.44; N -3.01 0.07 1.78; C -0.20 2.86 -2.09; H -1.34 -3.25 0.56"}, "cell 3": {"from_its_crystal_eV": 2.09, "film's_bonds_changed": {"broken": {"Si–H": 2, "C–H": 1}, "made": {"Si–N": 1}}, "neighbours_Å": "H 1.62, H 1.62, H 1.63, H 1.69, C 2.17, Si 2.32", "guest's_Bader_charge_e": -0.32, "cell's_moment_μB": 0, "highest_filled_level": {"over_the_film's_valence_edge_eV": 0.6, "share_on_the_guest": 0.5}, "lowest_empty_level": {"over_the_film's_valence_edge_eV": 3.79, "share_on_the_guest": 0.25}, "atoms_within_3.6_Å_of_the_guest_xyz": "H 0.75 0.84 -1.17; H 1.61 0.03 0.17; H 0.64 -1.03 1.08; H -1.23 -0.99 0.59; C -1.52 0.46 -1.48; Si 0.44 1.78 1.42; Si -1.77 0.31 1.58; H -2.34 -0.27 -1.45; H 1.79 1.95 -0.88; H -1.95 1.46 -1.40; H -0.34 -2.84 0.04; H -1.84 -2.25 -0.68; N 0.51 -1.16 -2.80; Si -0.57 0.26 -3.03; C -1.03 -2.97 -0.79; H 2.10 0.31 2.51; C -1.20 1.92 2.40; H 2.88 -1.51 -0.59; C 2.09 1.40 2.44; H 1.76 -2.19 2.20"}, "cell 4": {"from_its_crystal_eV": 2.58, "film's_bonds_changed": {"broken": {"Si–C": 2, "Si–H": 1}}, "neighbours_Å": "H 1.60, C 2.05, Si 2.27, Si 2.29, C 2.52, N 2.55", "guest's_Bader_charge_e": -0.37, "cell's_moment_μB": 0, "highest_filled_level": {"over_the_film's_valence_edge_eV": 0.92, "share_on_the_guest": 0.57}, "lowest_empty_level": {"over_the_film's_valence_edge_eV": 2.52, "share_on_the_guest": 0.33}, "atoms_within_3.6_Å_of_the_guest_xyz": "H -0.81 -1.20 -0.67; C 0.77 -1.07 1.58; Si 1.84 0.05 -1.33; Si -1.56 1.54 -0.68; C 0.56 0.93 -2.27; N 1.30 1.71 1.38; H 0.10 -1.77 2.09; Si 1.61 0.31 2.47; H 0.63 2.36 1.78; Si 2.15 -2.31 1.00; H -0.11 -2.88 -1.64; C 3.18 0.99 -0.42; Si 2.41 2.49 0.22; H 1.49 -3.15 -0.01; Si 0.55 2.76 -2.07; N 2.54 -1.35 -2.09"}}}, "+1": {"mean_from_its_crystal_eV": {"r²SCAN": 4.09, "r²SCAN+rVV10": 4.1, "PBEsol": 3.93}, "mean_from_the_free_atom_eV": {"r²SCAN": -4.0, "r²SCAN+rVV10": -4.46, "PBEsol": -5.53, "HSE06": -3.55, "DD-PBE0": -3.4}, "r²SCAN_lowest_sites": {"cell 1": {"from_its_crystal_eV": 4.36, "the_same_in_VASP_6.6.1_eV": 4.36, "charge_correction_in_that_eV": 0.27, "film's_bonds_changed": {"broken": {"Si–C": 1}}, "neighbours_Å": "H 1.61, H 1.81, C 2.27, Si 2.32, N 2.33, N 2.46", "guest's_Bader_charge_e": -0.12, "cell's_moment_μB": 1.0, "guest's_Hirshfeld_moment_μB": 0.54, "highest_filled_level": {"over_the_film's_valence_edge_eV": -0.28, "share_on_the_guest": 0.32}, "lowest_empty_level": {"over_the_film's_valence_edge_eV": 0.92, "share_on_the_guest": 0.4}, "atoms_within_3.6_Å_of_the_guest_xyz": "H 0.68 0.07 1.46; H -0.06 1.74 -0.51; C -2.25 0.24 -0.12; Si -0.86 -2.15 0.04; N 2.23 -0.22 -0.65; N 0.39 -0.70 -2.32; Si -1.59 1.95 0.07; Si -0.89 0.71 2.31; H 2.23 0.48 -1.39; Si 1.62 -1.68 -1.48; C 0.82 -2.92 -0.38; N -1.33 2.30 1.73; H 2.35 2.13 1.32; Si -1.00 -1.64 -2.86; N -1.51 -2.80 1.45; H 0.07 0.82 3.44; H 1.46 -3.26 0.43"}, "cell 2": {"from_its_crystal_eV": 4.58, "charge_correction_in_that_eV": 0.27, "film's_bonds_changed": {"broken": {"Si–N": 1, "Si–H": 1}}, "neighbours_Å": "H 1.64, N 1.87, Si 2.29, Si 2.40, N 2.47, C 2.69", "guest's_Bader_charge_e": -0.1, "cell's_moment_μB": 1.0, "guest's_Hirshfeld_moment_μB": 0.72, "lowest_empty_level": {"over_the_film's_valence_edge_eV": 0.3, "share_on_the_guest": 0.57}, "atoms_within_3.6_Å_of_the_guest_xyz": "H 0.51 -1.28 -0.90; N 0.85 1.07 1.28; Si -1.21 1.67 -0.98; Si -1.54 -0.85 1.64; N 1.88 1.16 -1.11; H 0.63 1.07 2.27; C -1.67 0.20 -2.10; H -0.89 -0.29 -2.69; H -2.32 -0.53 -1.62; Si 2.12 1.96 0.50; H 2.64 0.51 -1.33; H 2.81 -1.21 0.18; C -2.06 -2.47 0.74; H -2.37 -2.29 -0.29; H 1.83 -0.93 2.67; H -1.19 -3.14 0.72; N -2.51 2.37 -0.09; C -0.12 2.96 -1.90; N -2.93 0.18 1.98"}, "cell 3": {"from_its_crystal_eV": 3.56, "charge_correction_in_that_eV": 0.25, "film's_bonds_changed": {"broken": {"Si–H": 3, "C–H": 1}, "made": {"Si–N": 1}}, "neighbours_Å": "H 1.60, H 1.60, H 1.64, H 1.67, C 2.12, Si 2.41", "guest's_Bader_charge_e": -0.0, "cell's_moment_μB": 1.0, "guest's_Hirshfeld_moment_μB": 0.55, "highest_filled_level": {"over_the_film's_valence_edge_eV": -0.18, "share_on_the_guest": 0.29}, "lowest_empty_level": {"over_the_film's_valence_edge_eV": 0.92, "share_on_the_guest": 0.38}, "atoms_within_3.6_Å_of_the_guest_xyz": "H 0.45 -0.27 1.51; H 0.86 -1.30 0.40; H 1.61 0.28 -0.13; H -1.16 -1.02 0.64; C -1.53 0.55 -1.37; Si 0.39 1.87 1.48; Si -1.90 0.28 1.61; H 1.63 1.79 -0.94; H -2.35 -0.17 -1.37; H -1.95 1.54 -1.25; N 0.43 -1.11 -2.61; H -0.52 -2.88 0.13; Si -0.63 0.30 -2.98; H -2.01 -2.26 -0.63; C -1.19 -2.97 -0.73; H 2.09 0.37 2.52; C -1.29 1.89 2.38; N 1.77 2.65 -1.46; C 2.03 1.45 2.46; H 3.15 -1.42 -0.64; H 1.62 -2.21 2.20; Si -0.43 -2.60 -2.38"}, "cell 4": {"from_its_crystal_eV": 3.86, "charge_correction_in_that_eV": 0.26, "film's_bonds_changed": {"broken": {"Si–C": 2, "Si–H": 1}}, "neighbours_Å": "H 1.61, C 2.01, Si 2.31, Si 2.34, N 2.43, C 2.44", "guest's_Bader_charge_e": -0.06, "cell's_moment_μB": 1.0, "guest's_Hirshfeld_moment_μB": 0.73, "lowest_empty_level": {"over_the_film's_valence_edge_eV": 0.39, "share_on_the_guest": 0.53}, "atoms_within_3.6_Å_of_the_guest_xyz": "H -0.79 -1.23 -0.67; C 0.68 -1.11 1.52; Si 1.84 0.00 -1.38; Si -1.65 1.51 -0.69; N 1.22 1.66 1.30; C 0.49 0.87 -2.23; H 0.02 -1.78 2.10; Si 1.55 0.29 2.44; H 0.57 2.33 1.70; C 3.14 0.93 -0.45; Si 2.11 -2.38 0.97; H -0.16 -2.95 -1.65; Si 2.38 2.45 0.17; Si 0.48 2.72 -2.08; H 1.41 -3.19 -0.05; N 2.49 -1.42 -2.11; C -1.03 3.26 -1.11"}}}, "+2": {"mean_from_its_crystal_eV": {"r²SCAN": 5.61, "r²SCAN+rVV10": 5.56, "PBEsol": 5.12}, "mean_from_the_free_atom_eV": {"r²SCAN": -2.48, "r²SCAN+rVV10": -3.0, "PBEsol": -4.34, "HSE06": -2.45, "DD-PBE0": -2.38}, "r²SCAN_lowest_sites": {"cell 1": {"from_its_crystal_eV": 5.73, "the_same_in_VASP_6.6.1_eV": 5.77, "charge_correction_in_that_eV": 1.13, "film's_bonds_changed": "none", "neighbours_Å": "H 1.69, H 1.74, N 2.22, N 2.27, Si 2.31, C 2.34, C 2.43, Si 2.53", "guest's_Bader_charge_e": 0.31, "cell's_moment_μB": 0, "lowest_empty_level": {"over_the_film's_valence_edge_eV": 1.22, "share_on_the_guest": 0.37}, "atoms_within_3.6_Å_of_the_guest_xyz": "H 0.02 1.67 -0.25; H 0.16 0.08 1.73; N 2.16 -0.05 -0.52; N 0.28 -0.58 -2.17; Si -1.41 -1.82 0.15; C -2.34 0.05 0.07; C 0.51 -2.37 -0.08; Si -1.61 1.82 0.23; Si 1.55 -1.51 -1.32; H 2.23 0.66 -1.26; H 1.03 -2.64 0.83; Si -1.03 0.79 2.74; N -1.40 2.24 1.88; Si -1.15 -1.53 -2.69; N -1.76 -2.62 1.59; H 2.27 2.20 1.63; H 2.54 0.10 2.50; C -1.83 -2.73 -1.41; Si 3.51 0.37 0.58"}, "cell 2": {"from_its_crystal_eV": 6.21, "charge_correction_in_that_eV": 1.03, "film's_bonds_changed": {"broken": {"Si–N": 1, "Si–H": 1, "Si–C": 1}, "made": {"Si–N": 1}}, "neighbours_Å": "H 1.63, N 2.17, C 2.22, N 2.25, Si 2.27, H 2.29, Si 2.37", "guest's_Bader_charge_e": 0.23, "cell's_moment_μB": 0, "highest_filled_level": {"over_the_film's_valence_edge_eV": -1.0, "share_on_the_guest": 0.48}, "lowest_empty_level": {"over_the_film's_valence_edge_eV": 0.56, "share_on_the_guest": 0.48}, "atoms_within_3.6_Å_of_the_guest_xyz": "H 0.94 1.22 -0.55; N -0.54 1.67 1.29; C -1.65 0.95 -1.14; N 1.88 -0.64 1.07; Si -0.77 -0.85 1.96; H -0.17 -2.28 -0.18; Si -0.81 2.21 -0.25; C -1.03 -2.13 0.50; H 2.53 -0.91 0.32; H 2.32 1.98 0.70; Si 2.50 0.93 1.73; Si -2.54 -2.07 -0.57; N -2.19 -0.34 2.68; Si -3.39 0.65 -0.59; H 1.34 0.99 -3.09; Si 1.80 -1.99 2.29"}, "cell 3": {"from_its_crystal_eV": 4.88, "charge_correction_in_that_eV": 1.07, "film's_bonds_changed": {"broken": {"Si–H": 2}, "made": {"Si–N": 1}}, "neighbours_Å": "H 1.58, H 1.60, H 1.60, H 1.88, Si 2.47, N 2.63", "guest's_Bader_charge_e": -0.05, "cell's_moment_μB": 0, "lowest_empty_level": {"over_the_film's_valence_edge_eV": 1.14, "share_on_the_guest": 0.36}, "atoms_within_3.6_Å_of_the_guest_xyz": "H 0.35 -0.48 1.46; H 1.38 -0.69 0.43; H 0.90 1.32 -0.19; H -1.41 1.15 -0.47; C -1.63 0.77 -1.52; Si -1.71 0.41 1.74; Si 0.52 2.01 1.51; N 0.62 -0.84 -2.42; H -0.32 -2.60 0.34; H -1.85 -1.99 -0.41; H -2.41 0.01 -1.53; C -0.98 -2.65 -0.54; Si -0.44 0.49 -2.96; H -2.06 1.74 -1.79; H 2.18 1.75 -1.67; Si -0.23 -2.37 -2.23; C -1.12 2.05 2.45; H 2.13 0.47 2.61; N 1.92 2.67 -1.32; H 1.81 -2.06 2.28"}, "cell 4": {"from_its_crystal_eV": 5.61, "charge_correction_in_that_eV": 1.18, "film's_bonds_changed": "none", "neighbours_Å": "H 1.65, H 1.70, H 1.88, N 2.22, N 2.22, N 2.32", "guest's_Bader_charge_e": 0.51, "cell's_moment_μB": 0, "lowest_empty_level": {"over_the_film's_valence_edge_eV": 1.36, "share_on_the_guest": 0.45}, "atoms_within_3.6_Å_of_the_guest_xyz": "H -0.92 1.37 -0.06; H 1.03 1.26 0.50; H 0.41 1.00 -1.54; N -0.57 -1.36 1.66; N -1.67 -1.26 -0.75; N 1.52 -1.73 -0.26; Si -2.39 0.27 0.08; C 1.41 0.56 -1.97; Si 1.31 1.02 2.12; H 2.36 -1.47 0.25; Si 1.78 -1.28 -1.93; Si -1.50 -2.50 0.53; H 2.20 1.22 -1.63; H 2.93 -0.39 1.11; Si 1.12 -1.85 2.34; C 2.40 -0.46 2.06; Si -1.29 -1.62 -2.52; Si -1.43 -0.26 2.93; H 1.18 0.81 -3.02; C -2.81 0.62 1.93; C 0.07 0.77 3.43"}}}, "+3": {"mean_from_its_crystal_eV": {"r²SCAN": 8.81, "r²SCAN+rVV10": 8.72, "PBEsol": 8.15}, "mean_from_the_free_atom_eV": {"r²SCAN": 0.73, "r²SCAN+rVV10": 0.16, "PBEsol": -1.32, "HSE06": 0.84, "DD-PBE0": 0.99}, "r²SCAN_lowest_sites": {"cell 1": {"from_its_crystal_eV": 9.15, "the_same_in_VASP_6.6.1_eV": 9.22, "charge_correction_in_that_eV": 2.37, "film's_bonds_changed": "none", "neighbours_Å": "H 1.70, H 1.79, N 2.22, N 2.23, C 2.29, Si 2.32, C 2.42, Si 2.53", "guest's_Bader_charge_e": 0.44, "cell's_moment_μB": 1.0, "guest's_Hirshfeld_moment_μB": 0.24, "atoms_within_3.6_Å_of_the_guest_xyz": "H 0.01 1.68 -0.24; H 0.02 0.09 1.79; N 2.16 -0.04 -0.51; N 0.28 -0.57 -2.13; C -2.28 0.06 0.11; Si -1.40 -1.84 0.18; C 0.51 -2.37 -0.05; Si -1.61 1.86 0.28; Si 1.55 -1.51 -1.30; H 2.24 0.67 -1.24; H 1.03 -2.63 0.87; Si -1.06 0.84 2.84; Si -1.15 -1.53 -2.66; N -1.41 2.25 1.93; N -1.75 -2.60 1.64; H 2.25 2.21 1.65; C -1.83 -2.73 -1.38; Si 3.50 0.38 0.62"}, "cell 2": {"from_its_crystal_eV": 9.18, "charge_correction_in_that_eV": 2.45, "film's_bonds_changed": {"broken": {"Si–N": 1, "Si–H": 1, "Si–C": 1}, "made": {"Si–N": 1}}, "neighbours_Å": "H 1.61, N 2.00, C 2.18, N 2.26, H 2.31, Si 2.34", "guest's_Bader_charge_e": 0.58, "cell's_moment_μB": 1.0, "guest's_Hirshfeld_moment_μB": 0.57, "lowest_empty_level": {"over_the_film's_valence_edge_eV": -1.14, "share_on_the_guest": 0.44}, "atoms_within_3.6_Å_of_the_guest_xyz": "H 1.17 0.91 -0.64; N -0.36 1.63 1.09; C -1.58 0.91 -1.20; N 1.89 -0.68 1.04; H -0.11 -2.30 -0.21; Si -0.71 -1.02 1.98; C -0.98 -2.15 0.46; Si -0.87 2.27 -0.36; H 2.51 -0.96 0.27; H 2.37 1.90 0.64; Si 2.57 0.88 1.69; Si -2.49 -2.11 -0.62; N -2.10 -0.37 2.62; Si -3.35 0.61 -0.64; Si 0.23 2.49 2.50; H 1.41 0.96 -3.13; Si 1.88 -2.06 2.27"}, "cell 3": {"from_its_crystal_eV": 8.01, "charge_correction_in_that_eV": 2.27, "film's_bonds_changed": {"broken": {"Si–H": 2}, "made": {"Si–N": 1}}, "neighbours_Å": "H 1.58, H 1.59, H 1.60, H 1.90, Si 2.49, N 2.55", "guest's_Bader_charge_e": 0.09, "cell's_moment_μB": 1.0, "guest's_Hirshfeld_moment_μB": 0.02, "atoms_within_3.6_Å_of_the_guest_xyz": "H 0.34 -0.48 1.46; H 0.90 1.30 -0.14; H 1.37 -0.72 0.42; H -1.44 1.17 -0.44; C -1.64 0.84 -1.51; Si -1.72 0.44 1.75; N 0.62 -0.76 -2.35; H -0.37 -2.52 0.38; Si 0.52 2.01 1.53; H -1.90 -1.94 -0.41; C -1.00 -2.56 -0.52; H -2.43 0.09 -1.53; Si -0.44 0.57 -2.93; H 2.01 1.89 -1.33; Si -0.24 -2.29 -2.21; H -2.06 1.82 -1.75; C -1.12 2.10 2.45; H 2.17 0.51 2.62; H 1.82 -1.99 2.30"}, "cell 4": {"from_its_crystal_eV": 8.92, "charge_correction_in_that_eV": 2.61, "film's_bonds_changed": "none", "neighbours_Å": "H 1.71, H 1.71, H 1.90, N 2.16, N 2.18, N 2.23", "guest's_Bader_charge_e": 0.94, "cell's_moment_μB": 1.0, "guest's_Hirshfeld_moment_μB": 0.56, "lowest_empty_level": {"over_the_film's_valence_edge_eV": -1.55, "share_on_the_guest": 0.43}, "atoms_within_3.6_Å_of_the_guest_xyz": "H -1.12 1.27 -0.24; H 0.69 1.46 0.56; H 0.47 1.06 -1.51; N -1.68 -1.11 -0.77; N -0.65 -1.29 1.63; N 1.44 -1.67 -0.32; C 1.46 0.64 -1.95; Si -2.55 0.34 0.06; H 2.28 -1.44 0.20; Si 1.22 1.17 2.14; Si 1.76 -1.21 -1.99; Si -1.59 -2.42 0.50; C 2.25 -0.35 1.96; H 2.27 1.25 -1.53; H 2.82 -0.29 1.04; Si 1.02 -1.77 2.32; Si -1.34 -1.51 -2.58; Si -1.52 -0.17 2.91; H 1.26 0.96 -2.98; C -0.03 0.87 3.40; C -2.89 0.71 1.89; C 0.46 -2.14 -2.83"}}}}, "doubts": ["Some of these results are doubtful; see the notes after them."], "notes_on_the_results": {"doubts": ["At charge −1, the cells' sites rank quite differently in PBEsol than in r²SCAN, so the mean there is probably too high, and its levels unsure.", "At charge +2 in cell 4, the film ends 0.07 eV lower in r²SCAN once the guest is taken out again, and that gain isn't counted.", "At charge +3 in cell 3, in r²SCAN, r²SCAN+rVV10, PBEsol, HSE06 and DD-PBE0, a hole lies in the film, or in a new bond between its anions.", "At charge +3 in cell 4, the film ends 0.07 eV lower in r²SCAN once the guest is taken out again, and that gain isn't counted."]}, "run_times": ["relaxations with a learned potential, and not DFT, 40 runs (141 atoms): 6 to 55 s each on one shared H100.", "relaxations at each charge, in r²SCAN at the searches' cutoff, in our DFT code, 4 runs (141 atoms): 240 to 320 s each on one H100.", "single points in r²SCAN, then r²SCAN+rVV10, then PBEsol, with the search for lower states, in our DFT code, 24 runs (140 to 141 atoms): 51 to 331 s each on 8 vCPUs (AMD EPYC, AMD EPYC 9755).", "single points in HSE06, then DD-PBE0, with the search for lower states, in our DFT code, 4 runs (140 atoms): 12 to 20 s each on one H200.", "relaxations of the film with the guest taken out, in r²SCAN at the searches' cutoff, in our DFT code, 4 runs (140 atoms): 419 to 612 s each on 4 vCPUs (AMD EPYC 9755).", "single points in HSE06, then DD-PBE0, with the search for lower states, in our DFT code, 20 runs (141 atoms): 24 to 43 s each on one H100.", "relaxations at each charge, in r²SCAN at the searches' cutoff, in our DFT code, 5 runs (141 atoms): 232 to 448 s each on 4 vCPUs (AMD EPYC 9755).", "single points in r²SCAN, with the search for lower states, in our DFT code, 3 runs (140 atoms): 94 to 199 s each on 8 vCPUs (AMD EPYC 9755).", "the free atom in r²SCAN, in our DFT code (1 atoms): 30 s on 8 vCPUs (AMD EPYC).", "the free atom in r²SCAN+rVV10, in our DFT code (1 atoms): 38 s on 8 vCPUs (AMD EPYC).", "the free atom in PBEsol, in our DFT code (1 atoms): 22 s on 8 vCPUs (AMD EPYC).", "the free atom in HSE06, in our DFT code (1 atoms): 49 s on 8 vCPUs (AMD EPYC).", "the free atom in DD-PBE0, in our DFT code (1 atoms): 84 s on 8 vCPUs (AMD EPYC 9755).", "the guest's own crystal, relaxed in r²SCAN, in our DFT code (2 atoms): 19 s on 8 vCPUs (AMD EPYC).", "the guest's own crystal, relaxed in r²SCAN+rVV10, in our DFT code (2 atoms): 22 s on 8 vCPUs (AMD EPYC).", "the guest's own crystal, relaxed in PBEsol, in our DFT code (2 atoms): 13 s on 8 vCPUs (AMD EPYC)."]}